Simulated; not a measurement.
{"formula": "Zr6NiZn2", "space_group": "P-62m", "property": "magnetic ground state among collinear orders", "method": {"name": "r²SCAN", "program": "dft", "known_error": "On metals with no moment on V to Ni or in an f shell in our tests, it told rightly whether a magnet has a net moment or is an antiferromagnet in 4 of 7, gave moments to 7 of 18 that have no magnetic order, and made weak magnets' moments several times too large. Its competing phases and elements may have used any of our builds. Put on one zero, their energies agreed within 0.13 meV per atom in nine of ten, but about one magnetic run in fifty ended in another state."}, "notes": ["The moments are spins alone, and a site's is that within a sphere whose radius is about 0.4 of its atom's shortest bond.", "A label such as Zr1 counts that element's sites, in the structure's order.", "The polarisation is averaged over about 0.1 eV."], "caution": "Some of these results are doubtful; see the notes after them.", "values": {"magnetic_order": "ferromagnetic", "kind_of_order_is_decided_in_this_method": false, "net_moment_μB_per_formula_unit": 1.29, "magnetisation_T": 0.084, "site_moments_μB": {"Zr1": 0.09, "Zr2": 0.09, "Ni": 0.05}, "spin_polarisation_at_fermi_level_percent": 12, "list_of_orders": [{"order": "parallel spins", "energy_meV_per_magnetic_atom": 0}, {"order": "no moments", "energy_meV_per_magnetic_atom": 2.9}]}, "structure": {"cell": {"a": 7.877, "c": 3.317}, "sites": [["Zr", "3f", 0.403, 0, 0], ["Zr", "3g", 0.7462, 0, 0.5], ["Ni", "1a", 0, 0, 0], ["Zn", "2d", "1/3", "2/3", 0.5]], "relaxed_in": "r²SCAN", "starting_structure": "a calculated one from the Alexandria database"}, "ground_state": {"method": "r²SCAN", "program": "dft", "energy_above_hull_meV_per_atom": 21}, "notes_on_the_results": {"notes": ["By their coarse meshes of k-points, the list's energies can be several meV off.", "The magnetic order is undecided, since the lowest states are too close to rank with confidence. One of them has no moments, and the values are for another. DFT often gives a metal weak moments that the real one lacks, so this one's may not be real.", "This is the lowest state found from eight collinear starts. The list's distances and energies, per Zr or Ni atom, are from rougher runs with fewer k-points, on the structure relaxed from parallel spins. With the two compared states relaxed and with the full k-points, the best other state lies 3.2 meV per Zr or Ni atom higher."]}}